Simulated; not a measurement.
{"formula": "Ti2PtAu", "space_group": "P4/mmm", "property": "Bader charges", "method": {"name": "r²SCAN, with Bader's analysis of the density", "program": "our DFT code", "known_error": "In our tests on over 100 crystals, our DFT code's and VASP's mean charges of an element differed by 0.01 e in the median, and by about 0.3 e at most, in perchlorates, where our DFT code's match a calculation with all the electrons."}, "notes": ["A Bader charge is not an oxidation state: in a salt it's usually smaller, and in an alloy it also counts how the atoms share the space.", "Our own script averages the atoms' charges, and gives any maximum of the density on a bond between two like atoms of a non-metal or metalloid to those atoms.", "Electrons between the atoms, as in an electride, count as an atom's unless the density has a maximum there.", "The values leave out spin–orbit coupling.", "The remaining notes are on the crystal's structure and ground state.", "r²SCAN can give a metal moments that are too large, or that the real one lacks, and can choose the wrong order."], "values": {"mean_charges_e": {"Ti": 1.36, "Pt": -1.48, "Au": -1.24}, "mean_basin_volumes_Å3": {"Ti": 10.4, "Pt": 21.5, "Au": 22.1}}, "structure": {"cell": {"a": 2.855, "c": 7.901}, "sites": [["Ti", "2g", 0, 0, 0.2406], ["Pt", "1c", 0.5, 0.5, 0], ["Au", "1d", 0.5, 0.5, 0.5]], "relaxed_in": "r²SCAN", "starting_structure": "a calculated one from the Alexandria database"}, "ground_state": {"method": "r²SCAN", "program": "our DFT code", "energy_above_hull_meV_per_atom": 42, "magnetic_order": "antiferromagnetic"}, "run_times": {"this_property": ["Our DFT code, r²SCAN single point with Bader charges (4 atoms, 3,240 k-points, spin-polarised): 2.0 min on 4 vCPUs (AMD EPYC)."]}}